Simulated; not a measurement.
{"formula": "La2Cu2P3", "space_group": "C2/m", "property": "surface energy and work function", "of": {"face": "(0 0 1)", "termination": "La, with P at 0.52 Å beneath it as cut"}, "method": {"name": "r²SCAN on a slab", "program": "dft", "known_error": "In our r²SCAN tests, work functions were 0.2 eV too low on average and up to 0.7 (37 faces of 16 crystals), and five elements' mean surface energies within 21% of measurement; compounds' are untested."}, "notes": ["The surface stress is rough: in our test on one face of a metal, it went from 0.8 to 1.9 N/m with the mesh and the thickness.", "The cut breaks 19.1 La–P (3.10 to 3.21 Å), 6.4 La–La (3.76 Å) and 3.2 P–P (2.24 Å) bonds per nm², for the two new faces together.", "The slab is bare and stoichiometric. A learned potential (PET-OMat) chose its cut and starting positions, from which r²SCAN relaxed it. A reconstruction may have been missed, and no other thickness was tried."], "caution": "The crystal's structure or ground state is in some doubt; see the notes after the results.", "values": {"surface_energy_J_per_m2": 0.9, "work_function_eV": 2.72, "tensile_surface_stress_averaged_over_directions_N_per_m": 0.3, "outer_atoms_move_out_from_slab_middle_A": {"La": -0.14}}, "structure": {"cell": {"a": 15.296, "b": 4.099, "c": 11.359, "beta": 126.9}, "sites": [["La", "4i", 0.1057, 0, 0.4368], ["La", "4i", 0.2389, 0, 0.8428], ["Cu", "4i", 0.084, 0, 0.1416], ["Cu", "4i", 0.4544, 0, 0.1777], ["P", "4i", 0.105, 0, 0.9517], ["P", "4i", 0.3503, 0, 0.7064], ["P", "4i", 0.4308, 0, 0.3794]], "relaxed_in": "r²SCAN", "starting_structure": "a calculated one from the Alexandria database", "slab": {"atoms": 28, "thickness_A": 18.2, "surface_cell": {"a": 4.1, "b": 7.92, "gamma": 105.0}}}, "ground_state": {"method": "r²SCAN", "program": "dft", "energy_above_hull_meV_per_atom": 19, "magnetic_order": "none"}, "notes_on_the_results": {"notes": ["The remaining notes are on the crystal's structure and ground state.", "The ground state's bands, in r²SCAN, touch or overlap only slightly, and that functional can close a real gap."]}, "run_times": {"this_property": ["The learned potential PET-OMat, first guess at the structure, which DFT may not use (14 atoms): 8 s on 4 vCPUs (Intel Xeon).", "The learned potential PET-OMat, screening and relaxations of candidate slabs, 3 runs (at most 112 atoms): from 30 s (1 face) to 5.0 min (14 faces) on 16 vCPUs, summing to 6.1 min.", "r²SCAN relaxation in a fixed cell, 3 runs (cell with vacuum): from 30 s (28 atoms, 45 k-points, 5 steps) to 61 s (70 atoms, 12 k-points, 6 steps) on 16 vCPUs (AMD EPYC), summing to 2.1 min.", "r²SCAN single point, 6 runs: from 32 s (28 atoms, 70 k-points, cell with vacuum) to 2.6 min (14 atoms, 800 k-points) on 16 vCPUs, summing to 8.7 min.", "Together these used 4.5 vCPU-hours.", "These runs were for 3 cuts of its faces together."]}}